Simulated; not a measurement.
{"what": "One Ar atom of 25 eV hits bare W(110), along the normal, as an ion from a plasma would", "aimed_at": "point 2 of an evenly scattered sequence", "series": "Other records change one of the energy, the projectile, the angle, the aim and the surface.", "method": "Born–Oppenheimer dynamics on r²SCAN forces from plane-wave PAW DFT in VASP, at a cutoff of 400 eV, with the PAW files W_sv_GW and Ar_GW, the Γ point, Gaussian smearing of 0.2 eV and no dipole correction. Our script moved the atoms by velocity Verlet, with a varying time step. The slab was relaxed in r²SCAN, to forces of 0.03 eV/Å, and starts at rest, with no thermal or zero-point motion. The Ar arrives as a neutral atom with 25 eV far from the surface, and stands for an ion that has been neutralised on its way in. The atoms at the slab's back are on weak springs, with friction and a mass of at least 16 daltons, so that they take up the shock as a deep solid would. Atoms over 5.4 Å to the side of the first contact have a weaker friction, which takes up what would have spread sideways, unless the projectile has touched them or they're off their sites. Spin-polarised states are tried as atoms come loose, but only for H and for those with two or more unpaired electrons when free, and not always for fast ones, which can be taken out from 1 Å beyond a bond's length. If a trial's state is lower, and the atom or group that gains the moment is loose, that gets the difference back as motion, having been pulled back by too high a state. Otherwise the difference is lost. Whatever comes clear of the slab is taken out of the cell, and its energy is corrected for the rest of its way by calculating it and the slab apart. The run ends 60 fs after the last atom had 1 eV or was on its way out, or at a limit of time or steps. It goes on for up to 510 fs after the hardest collision while a halogen, or a projectile heavier than He, is driven in and most of the energy is potential, since it may then rebound. If a bond has changed, an atom other than H is over 2 Å from its place, or the slab has gained or lost an atom, it's then relaxed with its back held, which is a sudden quench.", "surface": "The slab was cut from the bulk crystal, with 5 atomic layers. The lowest 2 are held at the bulk's places. For this impact it was repeated sideways, to 2.17 times the area. The cell is W₁₃₀, over 184 Å², and 8.9 Å thick. Here only 26 atoms count as its back, and the rest are free.", "known_errors": "This is one trajectory, and no yield or mean. The first collision changes smoothly with the aim and the energy, but what leaves and what damage stays can change wholly with a shift of a few tenths of an Å, as a real surface's vibrations would bring. The surface is undamaged, where one under a plasma is soon disordered. The electrons stay in their ground state, so an ion's neutralisation energy and any heating of the electrons are left out. Along the part of its path that lies no more than 1 Å outside the slab, Lindhard and Scharff's formula puts the projectile's loss to them at 0.6 eV (3% of its energy), which is only a rough guide for so slow an atom. The usual cells' sizes and frictions were tested with the learned potential NEP89 and a ZBL repulsion, on 780 impacts of Ar at 25 to 75 eV on 13 surfaces, against cells of about 800 to 1,500 atoms, which for the amorphous ones were wider but no deeper. The projectile's fate was the same in 97%, and the energy that it kept differed by a mean 0.4% of the impact's. Where either cell lost an atom off its top, both lost as many in about 70%. The counts of broken bonds differed by 28% of their mean. In r²SCAN this method passed our check against measured scattering and trapping of noble gases on Pt and W, which doesn't test damage or sputtering. For Xe of 4 to 14 eV on Pt(111), the 89 of 96 trajectories that left at the measured angles lost a mean 47% of their energy, against 53% measured at 800 K (Rettner, Barker and Bethune, Phys. Rev. Lett. 67, 2183 (1991), read off a later replot). Their mean error was 11% of the loss, and 34% of its larger changes, of which 94% had the right sign. That met the mark that we had set beforehand. Of He atoms of 8, 15 and 25 eV on W(100), in a narrower cell of 64 atoms with the c(2×2) reconstruction, 0 of 32, 4 of 32, 9 of 32 weren't reflected, which a thin slab and a short run overstate, against 1%, 6%, 20% measured (van Gorkum and Kornelsen, Radiat. Eff. 52, 25 (1980)). That met the mark that we had set beforehand.", "depths": "Depths count down from the host's top, which is the highest atom of its own elements in the slab at rest, outside any loose molecule, and are negative above that. Bonds are judged by distance.", "first_atoms_near_the_line_of_flight_in_r²SCAN": [{"atom": "W", "depth_Å": 0.0, "off_the_line_by_Å": 1.57, "bonded_to": "10 W", "its_shortest_bond_Å": 2.67, "Bader_charge_e": -0.06}, {"atom": "W", "depth_Å": 0.0, "off_the_line_by_Å": 1.69, "bonded_to": "10 W", "its_shortest_bond_Å": 2.67, "Bader_charge_e": -0.06}, {"atom": "W", "depth_Å": 0.0, "off_the_line_by_Å": 1.74, "bonded_to": "10 W", "its_shortest_bond_Å": 2.67, "Bader_charge_e": -0.06}, {"atom": "W", "depth_Å": 2.15, "off_the_line_by_Å": 0.66, "bonded_to": "14 W", "its_shortest_bond_Å": 2.67, "Bader_charge_e": 0.05}], "outcome_in_r²SCAN": "The Ar is reflected, and keeps 5.19 eV (20.8% of its energy). Nothing else leaves within 416 fs. No bond is left broken or new.", "the_trajectory_in_r²SCAN": {"fs": 416, "steps": 110, "the_projectile's_greatest_depth_Å": -0.36, "its_closest_approaches_Å": {"W": 1.79}, "what_came_clear": [{"what": "Ar", "through": "the top", "clear_after_fs": 133, "kinetic_energy_far_away_eV": 5.19, "degrees_from_the_normal": 6, "turned_by_degrees": 174, "cost_of_the_rest_of_its_way_when_taken_out_eV": 0.03}], "greatest_kinetic_energy_of_one_of_the_slab's_atoms_eV": {"W": {"in_the_trajectory": 5.2, "from_a_head-on_collision_of_two_free_atoms": 14.66}}, "where_the_energy_is_at_the_end_eV": {"the_motion_of_all_that_left": 5.19, "the_motion_of_all_that_stayed": 6.86, "potential_energy": 6.38, "taken_up_by_friction": 6.55, "lost_by_the_total's_error": 0.03}, "some_steps": {"columns": ["fs", "the projectile's depth, Å", "its kinetic energy, eV", "its nearest atom, Å", "the slab's kinetic energy, eV", "the potential energy, eV"], "rows": [[1.2, -3.97, 25.01, "W 4.27", 0.0, -0.03], [7.1, -3.32, 24.93, "W 3.67", 0.0, 0.05], [13.0, -2.67, 24.49, "W 3.10", 0.0, 0.47], [19.1, -2.02, 23.16, "W 2.56", 0.01, 1.82], [25.4, -1.38, 19.34, "W 2.09", 0.05, 5.57], [33.0, -0.75, 8.43, "W 1.80", 0.95, 15.64], [35.0, -0.64, 5.87, "W 1.79", 1.68, 17.48], [61.9, -0.63, 2.3, "W 2.18", 13.34, 9.29], [78.2, -1.3, 4.5, "W 2.79", 9.26, 11.21], [91.7, -1.95, 5.12, "W 3.19", 7.73, 12.09], [117.5, -3.24, 5.26, "W 4.12", 7.28, 12.27], [130.5, -3.89, 5.23, "W 4.64", 5.69, 13.74], [170.5, null, null, null, 4.84, 13.67], [380.5, null, null, null, 7.0, 6.83]]}}, "the_hardest_collision": {"about": "The step with the greatest force on the projectile, before anything had left. Its potential energy counts from the slab at rest and the projectile far away, and is a single point in each method on r²SCAN's structures. ", "fs": 33.0, "depth_Å": -0.75, "nearest_atom": "W", "distance_Å": 1.8, "r²SCAN_force_eV_per_Å": 25.7, "the_projectile's_kinetic_energy_eV": 8.43, "potential_energy_eV": {"r²SCAN": 15.64, "r²SCAN+rVV10": 15.41, "PBEsol": 14.49, "RPBE": 16.59}, "the_methods'_spread": "2.10 eV, which is 8% of the impact's energy"}, "starting_structure": {"about": "36 atoms at and beneath the first contact, relaxed in r²SCAN. All places are in Cartesian Å, with x and y from the aim, and z from the host's top. The line of flight crosses x = y = 0 at z = 2.00.", "cell": [[8.579, -10.784, 0.0], [13.821, 4.044, 0.0], [0.0, 0.0, 22.9]], "atoms": ["W -0.70 1.41 0.00", "W 1.68 0.06 0.00", "W -1.18 -1.29 0.00", "W 1.21 -2.63 0.00", "W 2.16 2.76 0.00", "W -3.56 0.06 0.00", "W -0.22 4.11 0.00", "W -3.08 2.76 0.00", "W 4.07 -1.29 0.00", "W -1.65 -3.98 0.00", "W 4.54 1.41 0.00", "W -4.03 -2.63 0.00", "W 3.59 -3.98 0.00", "W 0.73 -5.33 0.00", "W 0.25 -0.61 -2.15", "W 0.73 2.08 -2.15", "W -2.13 0.74 -2.15", "W 3.11 0.74 -2.15", "W -2.61 -1.96 -2.15", "W 2.64 -1.96 -2.15", "W -0.22 -3.31 -2.15", "W -1.65 3.43 -2.15", "W 1.21 4.78 -2.15", "W 3.59 3.43 -2.15", "W -4.51 2.08 -2.15", "W -4.99 -0.61 -2.15", "W 2.16 -4.66 -2.15", "W 5.50 -0.61 -2.15", "W -3.08 -4.66 -2.15", "W -0.70 1.41 -4.40", "W 1.68 0.06 -4.40", "W -1.18 -1.29 -4.40", "W 1.21 -2.63 -4.40", "W 2.16 2.76 -4.40", "W -3.56 0.06 -4.40", "W -0.22 4.11 -4.40"]}, "run_times": ["r²SCAN relaxation in VASP, 2 runs (130 atoms): 6,508 to 8,967 s each on 32 vCPUs (AMD EPYC).", "single points of a free atom or molecule in VASP, in several spin states (r²SCAN) (1 atoms): 32 s on 16 vCPUs (AMD EPYC).", "a leg of a r²SCAN trajectory in VASP, 3 runs (131 atoms): 3,649 to 12,439 s each on 32 vCPUs (AMD EPYC, Intel Xeon).", "single points in VASP (r²SCAN, r²SCAN+rVV10, PBEsol, RPBE), 2 runs (130 to 131 atoms): 923 to 1,585 s each on 32 vCPUs (AMD EPYC, Intel Xeon).", "single points of a free atom or molecule in VASP, in several spin states (r²SCAN, r²SCAN+rVV10, PBEsol, RPBE) (1 atoms): 54 s on 16 vCPUs (AMD EPYC).", "r²SCAN single point in VASP, with Bader's charges by critic2 (130 atoms): 938 s on 32 vCPUs (AMD EPYC)."]}